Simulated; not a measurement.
{"material": "amorphous Ti₃₃Bi₃₁Ta₂₄La₁₂ oxide", "nominal_atomic_percent": {"Bi": 10.67, "La": 4.13, "O": 65.58, "Ta": 8.26, "Ti": 11.36}, "how_its_cells_were_made": "The learned potential PET-MAD-S 1.6 cooled 6 melts of about 98 atoms (starting temperature 4100 to 4400 K) at 89 to 98 K/ps, with its pressure corrected to DFT's, to 45% of their starting temperature, and then to 300 K in a few ps. VASP, in r²SCAN+rVV10 without spin, then relaxed each glass's atoms and volume at 0 K. Springs kept the hot anions from pairing. So fast a quench leaves more disorder than a real glass has, and the composition may really crystallise or unmix.", "cell": "Number 6 of 6. One cell's values scatter about the glass's.", "atoms_in_the_cell": {"Bi": 10, "La": 4, "O": 63, "Ta": 8, "Ti": 11}, "structure": {"method": "A learned potential's quench, last relaxed in r²SCAN+rVV10 by our DFT code.", "cubic_cell_side_angstrom": 11.022, "positions_angstrom": {"Bi": [[2.81, 4.95, 4.98], [9.17, 5.31, 2.26], [8.24, 7.75, 4.71], [9.08, 6.89, 10.08], [4.73, 8.28, 9.48], [8.31, 1.64, 7.98], [9.34, 2.16, 0.8], [2.4, 10.14, 1.78], [7.37, 1.34, 3.88], [8.92, 9.28, 1.57]], "La": [[5.63, 6.8, 1.45], [10.87, 2.04, 4.54], [2.87, 8.48, 6.1], [1.13, 2.58, 7.99]], "O": [[4.9, 0.85, 4.95], [7.22, 5.71, 2.99], [9.59, 0.11, 0.48], [4.58, 5.07, 2.93], [3.11, 3.83, 7.1], [4.98, 9.4, 5.59], [9.23, 10.31, 8.36], [2.77, 1.48, 9.21], [3.11, 10.2, 3.95], [7.06, 1.07, 1.71], [5.94, 5.02, 7.84], [0.78, 10.72, 8.15], [6.94, 7.99, 6.33], [2.84, 7.98, 1.68], [4.15, 10.61, 10.27], [2.0, 6.23, 6.61], [5.81, 4.43, 0.65], [10.08, 1.2, 6.7], [9.35, 1.5, 2.91], [4.6, 7.38, 7.6], [6.26, 3.2, 3.07], [9.51, 6.6, 6.08], [8.36, 7.17, 1.22], [6.33, 0.96, 9.97], [0.35, 2.73, 1.03], [1.26, 10.44, 10.57], [5.1, 1.68, 7.7], [0.95, 6.12, 0.92], [10.78, 4.51, 6.7], [10.39, 6.72, 3.15], [2.96, 3.97, 1.02], [9.89, 8.85, 10.66], [1.5, 4.35, 9.47], [5.34, 3.66, 5.53], [10.98, 6.67, 8.83], [7.19, 0.23, 6.66], [0.46, 8.42, 6.67], [10.34, 1.52, 9.57], [5.6, 8.05, 3.33], [8.99, 9.4, 5.98], [3.76, 6.22, 10.43], [0.5, 9.04, 2.38], [7.01, 10.24, 3.72], [1.12, 3.9, 3.43], [5.94, 9.72, 8.15], [4.75, 10.43, 1.97], [2.73, 8.71, 8.87], [3.43, 10.64, 7.31], [2.05, 6.93, 4.1], [7.27, 5.6, 5.48], [1.54, 1.18, 2.98], [6.98, 9.51, 0.51], [8.08, 7.99, 8.63], [3.6, 2.51, 3.1], [4.63, 1.88, 0.62], [9.31, 4.13, 4.21], [6.58, 6.51, 10.17], [0.39, 10.68, 5.04], [8.19, 3.23, 6.58], [4.7, 6.18, 5.26], [2.09, 1.85, 5.57], [7.93, 3.95, 9.72], [4.76, 3.49, 9.39]], "Ta": [[6.29, 4.69, 9.83], [10.63, 10.23, 6.58], [2.26, 5.24, 10.85], [0.19, 6.48, 7.05], [10.53, 10.64, 9.84], [1.18, 7.32, 2.48], [5.21, 10.99, 6.68], [5.96, 0.07, 0.61]], "Ti": [[2.56, 10.5, 9.14], [4.81, 3.49, 7.26], [5.83, 6.48, 6.63], [7.68, 9.31, 7.55], [8.97, 4.66, 5.87], [4.54, 1.68, 9.74], [4.83, 3.33, 1.88], [1.76, 2.88, 2.15], [5.24, 9.71, 3.72], [3.06, 1.11, 4.29], [5.99, 4.78, 4.14]]}}, "density": {"method": "The volume that VASP's r²SCAN+rVV10 gave after the learned potential's quench.", "known_error": "It was 4% from the measured density (root mean square) in 45 oxide glasses and dense films.", "g_per_cm3": 6.98}, "thermal_conductivity": {"method": "Calculated by the harmonic theory of Allen and Feldman, in r²SCAN+rVV10 without spin, by our plane-wave PAW DFT code. That relaxed the cell's atoms again at its volume, to 0.003 eV/Å, and found its force constants by perturbation theory, at 500 eV and Γ. They were interpolated to 4×4×4 wavevectors, with the long-ranged forces of the Born charges. A mode's diffusivity sums its couplings to the others by the heat flux, and we gave that sum's delta function a Gaussian's standard deviation of 1.1 meV, which is four spacings of the lower half of the modes. The modes have Bose–Einstein statistics, and the structure is frozen at every temperature. Anharmonicity, the long free paths of sound waves, any electrons' heat and a film's interfaces are left out.", "known_error": "It usually reads low, and it failed its check on films. For about 55 bulk oxide glasses at room temperature, it gave a median 0.8 of the measured value, and 0.65 to 1.1 for eight in ten. About a quarter of those were measured as diffusivities, which we multiplied by our own heat capacities. For 19 oxide and nitride films the median was 0.8 too, but that range was 0.5 to 1.6, and it predicted the changes between one laboratory's films no better than assuming none. In–Zn and In–Ga–Zn oxides read 0.45 to 0.75, and no oxide of Hf or Zr could be checked. Other temperatures are nearly unchecked, and the cold values can be much lower still, as Si₃N₄'s was at 100 K.", "at_300_k_w_per_m_k": 0.69, "along_x_y_and_z_at_300_k_w_per_m_k": [0.654, 0.676, 0.739], "by_temperature_w_per_m_k": {"100 K": 0.335, "150 K": 0.467, "200 K": 0.566, "250 K": 0.638, "300 K": 0.69, "400 K": 0.755, "500 K": 0.791, "600 K": 0.813}}, "dielectric_response": {"method": "Perturbation theory in r²SCAN+rVV10 by our DFT code, on a shifted 2×2×2 mesh, with the ions' part from the harmonic modes at Γ. One soft mode can dominate that part in a cell.", "known_error": "These weren't themselves checked against measurements. In 356 oxide cells both constants were a median 2% above those of a method in VASP, whose static constant erred by about 25% against measured oxides. That one was 1.6 to 1.8 times too high for five of nine films with much La or Zr, and only 0.4 to 0.6 of the four highest measured constants, those of Nb₂O₅, SrTa₂O₆, LaLuO₃ and a bismuth borate.", "electronic_dielectric_constant": 4.93, "static_dielectric_constant": 25.9, "mean_born_charges_e": {"Bi": 4.42, "La": 4.53, "O": -2.56, "Ta": 5.71, "Ti": 4.86}}, "run_times": ["r²SCAN+rVV10 relaxation, perturbation theory with a field and Allen–Feldman sums in our DFT code (96 atoms): 624 s on 16 vCPUs (AMD EPYC)."]}